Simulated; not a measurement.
{"series": "Reduction of W(VI) with n × fluoride, at a net charge of 0, to W(V), with a proton for each electron", "what_changes": "the number of ligands, n", "about": "These values are gathered from the members' own records, and the series may have further members that aren't given here. A pair of members is compared in the methods that have both. The methods disagree on it if two put it in opposite orders, each by more than any stated margin, and it's otherwise too close to tell if one is within that margin. Signs are counted likewise. A percentage is null where the mean size is within the margin. Agreement between methods doesn't show that they're right.", "quantities": [{"quantity": "standard potential against the hydrogen electrode, in V, with 12 outer waters", "methods_and_checks": ["Single points in def2-TZVPD and SMD water, with any CCSD(T) in a local approximation (DLPNO) and near its basis limit, on B3LYP-D4's structures and vibrations of the lowest forms that a learned potential proposed, at 25 °C. Any CCSD(T) has ωB97M-V's outer waters. All methods share their arrangements, which scatter by about 6 kJ/mol a solute, so small differences between members may be chance. Against 76 potentials that were measured, or follow from measured constants, ωB97M-V's values with 12 outer waters were 0.20 V off on average (34% of their mean size), with a mean error of +0.12. The other methods' average misses were: PBE0-D3(BJ) 0.19, r²SCAN-D4 0.31, CCSD(T) 0.08 (on 12). Between like-charged cases that differ only in the ion or the ligand, the 104 changes were off by 35% of their measured mean size, and 96% of the 83 of 0.2 V or more had the right sign. Within one oxidation state, the 46 changes were off by 14% of their measured mean size, and 100% of the 35 of 0.2 V or more had the right sign. The check of ωB97M-V, whose marks were 0.3 V, 50% and 85%, was passed."], "members": [{"member": "n = 1", "note": "[WO₂F(OH)(H₂O)₂] + H⁺ + e⁻ ⇌ [WOF(OH)₂(H₂O)₂].", "ωB97M-V": -0.26, "PBE0-D3(BJ)": -0.35, "r²SCAN-D4": -0.64}, {"member": "n = 2", "note": "[WO₂F₂(H₂O)₂] + H⁺ + e⁻ ⇌ [WOF₂(OH)(H₂O)₂].", "ωB97M-V": -0.39, "PBE0-D3(BJ)": -0.55, "r²SCAN-D4": -0.84}, {"member": "n = 3", "note": "[WOF₃(OH)(H₂O)] + H⁺ + e⁻ ⇌ [WOF₃(H₂O)₂].", "ωB97M-V": -0.22, "PBE0-D3(BJ)": -0.44, "r²SCAN-D4": -0.74}], "agreement": {"margin": 0.05, "all methods": {"on_each_member's_sign": {"agree": 3, "disagree": 0}, "on_each_pair's_order": {"agree": 2, "disagree": 0, "too_close_to_tell": 1}}, "PBE0-D3(BJ) against ωB97M-V": {"on_each_member's_sign": {"agree": 3, "disagree": 0}, "on_each_pair's_order": {"agree": 2, "disagree": 0, "too_close_to_tell": 1}, "mean_difference": -0.157, "mean_absolute_difference_as_percent_of_the_mean_size": 54.0, "mean_absolute_difference_in_changes_between_members_as_percent_of_their_mean_size": 76.5}, "r²SCAN-D4 against ωB97M-V": {"on_each_member's_sign": {"agree": 3, "disagree": 0}, "on_each_pair's_order": {"agree": 2, "disagree": 0, "too_close_to_tell": 1}, "mean_difference": -0.45, "mean_absolute_difference_as_percent_of_the_mean_size": 155.2, "mean_absolute_difference_in_changes_between_members_as_percent_of_their_mean_size": 82.4}}}, {"quantity": "standard potential against the hydrogen electrode, in V, with no outer waters", "methods_and_checks": ["Single points in def2-TZVPD and SMD water, with any CCSD(T) in a local approximation (DLPNO) and near its basis limit, on B3LYP-D4's structures and vibrations of the lowest forms that a learned potential proposed, at 25 °C. Each species' form was chosen by ωB97M-V, allowing for outer waters, and so needn't be its lowest without them, or in another method. Against 76 potentials that were measured, or follow from measured constants, ωB97M-V's values with no outer waters were 0.47 V off on average (83% of their mean size), with a mean error of +0.43. The other methods' average misses were: PBE0-D3(BJ) 0.36, r²SCAN-D4 0.27, LC-ωPBE-D3(BJ) 0.44, CCSD(T) 0.29 (on 12). Between like-charged cases that differ only in the ion or the ligand, the 104 changes were off by 29% of their measured mean size, and 99% of the 83 of 0.2 V or more had the right sign. Within one oxidation state, the 46 changes were off by 18% of their measured mean size, and 100% of the 35 of 0.2 V or more had the right sign. The check of ωB97M-V, whose marks were 0.3 V, 50% and 85%, was missed."], "members": [{"member": "n = 1", "note": "[WO₂F(OH)(H₂O)₂] + H⁺ + e⁻ ⇌ [WOF(OH)₂(H₂O)₂].", "ωB97M-V": -0.45, "PBE0-D3(BJ)": -0.55, "r²SCAN-D4": -0.84, "LC-ωPBE-D3(BJ)": -0.37}, {"member": "n = 2", "note": "[WO₂F₂(H₂O)₂] + H⁺ + e⁻ ⇌ [WOF₂(OH)(H₂O)₂].", "ωB97M-V": -0.43, "PBE0-D3(BJ)": -0.54, "r²SCAN-D4": -0.84, "LC-ωPBE-D3(BJ)": -0.35}, {"member": "n = 3", "note": "[WOF₃(OH)(H₂O)] + H⁺ + e⁻ ⇌ [WOF₃(H₂O)₂].", "ωB97M-V": -0.24, "PBE0-D3(BJ)": -0.36, "r²SCAN-D4": -0.7, "LC-ωPBE-D3(BJ)": -0.18}, {"member": "n = 4", "note": "[WOF₄(H₂O)] + H⁺ + e⁻ ⇌ [WF₄(OH)(H₂O)].", "ωB97M-V": -0.49, "PBE0-D3(BJ)": -0.58, "r²SCAN-D4": -0.89, "LC-ωPBE-D3(BJ)": -0.4}, {"member": "n = 5", "note": "[WF₅(OH)] + H⁺ + e⁻ ⇌ [WF₅(H₂O)]. Its record lists a doubt.", "ωB97M-V": 0.17, "PBE0-D3(BJ)": 0.02, "r²SCAN-D4": -0.35, "LC-ωPBE-D3(BJ)": 0.23}], "agreement": {"margin": 0.05, "all methods": {"on_each_member's_sign": {"agree": 4, "disagree": 1}, "on_each_pair's_order": {"agree": 7, "disagree": 0, "too_close_to_tell": 3}}, "PBE0-D3(BJ) against ωB97M-V": {"on_each_member's_sign": {"agree": 4, "disagree": 0, "too_close_to_tell": 1}, "on_each_pair's_order": {"agree": 7, "disagree": 0, "too_close_to_tell": 3}, "mean_difference": -0.114, "mean_absolute_difference_as_percent_of_the_mean_size": 32.0, "mean_absolute_difference_in_changes_between_members_as_percent_of_their_mean_size": 9.2}, "r²SCAN-D4 against ωB97M-V": {"on_each_member's_sign": {"agree": 4, "disagree": 1}, "on_each_pair's_order": {"agree": 7, "disagree": 0, "too_close_to_tell": 3}, "mean_difference": -0.436, "mean_absolute_difference_as_percent_of_the_mean_size": 122.5, "mean_absolute_difference_in_changes_between_members_as_percent_of_their_mean_size": 20.9}, "LC-ωPBE-D3(BJ) against ωB97M-V": {"on_each_member's_sign": {"agree": 5, "disagree": 0}, "on_each_pair's_order": {"agree": 7, "disagree": 0, "too_close_to_tell": 3}, "mean_difference": 0.074, "mean_absolute_difference_as_percent_of_the_mean_size": 20.8, "mean_absolute_difference_in_changes_between_members_as_percent_of_their_mean_size": 5.2}}}]}